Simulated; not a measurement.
{"formula": "Nb6InSn", "space_group": "Pm-3", "property": "plasma frequency and Fermi velocity", "method": {"name": "r²SCAN", "program": "The DFT code and BoltzTraP2 26.3.1", "known_error": "In our tests on 28 metals, its plasma frequencies missed the measured ones by 13% in the median and were mostly too high, most of all in the magnets Fe and FeSn, at 1.7 and 2.6 times the measured."}, "notes": ["BoltzTraP2 interpolated the bands from 195 irreducible k-points. The sums over the Fermi surface are at 300 K, without spin–orbit coupling. The plasma frequency is Drude's, unscreened. All electrons are taken to have one mean free path λ, which isn't calculated. Correlations that make electrons heavier are left out.", "These are the figures of the magnetic order that is given, and can change much with that order."], "caution": "The crystal's structure or ground state is in some doubt; see the notes after the results.", "structure": {"cell": {"a": 5.307}, "sites": [["Nb", "6f", 0.2518, 0, 0.5], ["In", "1a", 0, 0, 0], ["Sn", "1b", 0.5, 0.5, 0.5]], "relaxed_in": "r²SCAN", "starting_structure": "a calculated one, made by putting other elements into a structure from the Materials Project or the Crystallography Open Database and relaxing it with the learned potential PET-OMat"}, "values": {"plasma_frequency_eV": 3.65, "rms_fermi_velocity_1e5_m_per_s": 2.48, "resistivity_times_mean_free_path_1e-16_ohm_m2": 10.1, "spin_polarisation_of_current_percent": -11}, "ground_state": {"method": "r²SCAN", "program": "dft", "energy_above_hull_meV_per_atom": 20, "magnetic_order": "ferromagnetic", "kind_of_order_is_decided_in_this_method": false}, "notes_on_the_results": {"notes": ["The mean plasma frequency is 2.43 eV for the majority spin and 2.72 eV for the minority spin, which add in squares. In these sums the two spins have 0.84 and 0.71 states per eV and atom, with root-mean-square velocities of 2.25 and 2.73 × 10⁵ m/s. With one relaxation time, the current's spin polarisation is 11%, in favour of the minority spin.", "The remaining notes are on the crystal's structure and ground state.", "Learned potentials relaxed some other structures of this formula and put them higher, and DFT didn't calculate them, so one may still be lower.", "The magnetic order is undecided, since the lowest states are too close to rank with confidence. DFT often gives a metal weak moments that the real one lacks, so this one's may not be real.", "The moments vanish in a run with spin–orbit coupling, so the magnetic order that is given may exist only without it."]}, "run_times": {"this_property": ["r²SCAN single point with band energies, 5 runs (8 atoms, 686 k-points, spin-polarised): from 9 s (bands at 35 k-points) to 22 s (bands at 320 k-points) on 16 vCPUs (AMD EPYC), summing to 81 s.", "BoltzTraP2, band interpolation and Boltzmann transport, 3 runs (8 atoms): from 6 s (19 bands, 88 irreducible k-points) to 8 s (20 bands, 195 irreducible k-points) on 4 vCPUs (AMD EPYC), summing to 21 s.", "Together these used 23 vCPU-minutes."]}}